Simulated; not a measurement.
{"material": "amorphous Ga₀.₆P₀.₄O₁.₉ on GaN", "family": "amorphous insulators on GaN and silicon carbide", "design": {"channel": "GaN", "host": "Ga", "guest": "P", "share": 0.4, "nitrogen": 0}, "what": "band alignment of amorphous Ga₀.₆P₀.₄O₁.₉ on GaN(0001)", "method": "The line-up is the mean of 10 stacks in r²SCAN, and the insulator's edges are the median of 6 vibrating cells in dielectric-dependent PBE0. All were quenched with the learned potential PET-MAD. The channel's edges are HSE06's, with spin–orbit coupling. The code is our DFT code, but for the channel's lattice and spin–orbit shift and the permittivity, which are VASP's. The interfaces are abrupt, with no interlayer. A stack has a gap if r²SCAN gives it over 0.3 eV at its one k-point. The others are averaged in, and the barriers are unsound if they are the majority. The optical permittivity is from r²SCAN in VASP.", "check_against_measurements": {"summary": "Barriers for holes were compared with 18 photoemission values from three groups, mostly of simple oxides on GaN. A change of insulator within one group's values was 0.63 eV off, against 1.03 eV for predicting no change, but among the metal oxides alone it was hardly better than predicting no change. Barriers for electrons failed the same check (1.6 eV off, no better than no change), and oxynitrides, the interface's own dipole and the other properties are unchecked.", "properties": {"barrier for holes": {"bar": "missed, with an error in a change of 0.63 eV, where 0.5 was allowed and predicting no change gives 1.03", "least_change_taken_as_resolved": "0.65 eV"}}, "failed": {"barrier for electrons": "an error in a change of 1.63 eV, against a bar of 0.50 and 1.60 for predicting no change"}}, "known_limit": "Against 12 measured cases on GaN and SiC, ten of this method's conduction edges were within about 0.8 eV, as often high as low. MgO's was about 3 eV too low, and that of an oxide of Al and Ti 1.5 eV too high. So a change in the barrier for electrons between insulators was no better than predicting none.", "caveats": ["By our own rule, a cell is partly crystallised if its cations' strongest Bragg peak is over half a perfect crystal's. Glassy ones have 0.15 to 0.4 of it, and some lie between.", "The hybrid's gaps of these glasses can miss those of real films by about 2 eV either way. Silica's is 9.9 eV against a measured 8.9 (Afanas'ev and Stesmans, 2000), and MgO's barriers on GaN are 2.3 eV for holes and 0.1 for electrons, against a measured 1.2 and 2.8 (Supardan and colleagues, 2019)."], "against_photoemission": "This very pair wasn't compared. In the check's Ga₂O₃ on GaN, the insulator's conduction edge over the channel's valence edge is 0.38 eV below one group's measured value, and the barrier for holes is within 0.1 eV of one group's measured value. This design may miss by another amount.", "percent_of_stacks_with_a_gap": 100.0, "channel_gap_ev": 3.154, "values": {"electron_barrier_ev": 2.202, "hole_barrier_ev": 1.877, "insulator_gap_ev": 7.233, "density_g_cm3": 3.236, "optical_permittivity": 2.441}, "standard_errors_of_sampling": {"electron_barrier_ev": 0.228, "hole_barrier_ev": 0.221, "insulator_gap_ev": 0.124, "density_g_cm3": 0.041, "optical_permittivity": 0.028}, "partly_crystallised_but_counted_with_the_rest": {"stacks": "0 of 10", "cells_of_the_glass": "0 of 6"}, "definitions": "The barrier for holes is the channel's valence edge less the insulator's, and that for electrons is the insulator's conduction edge less the channel's. By our own rule, the glass's valence edge passes over one filled level for every 20 anions, which in oxides usually puts it 0.2 to 0.7 eV under the highest, and with nitrogen can put it further. Its conduction edge passes over up to as many empty levels that are spread over fewer than ten atoms.", "run_times": ["r²SCAN and HSE06 on the channel's crystal in our DFT code (4 atoms): 11 s on 16 vCPUs (Intel Xeon).", "melt, quench and vibrations of the glass with PET-MAD, 6 runs (116 atoms): 2,805 to 2,894 s each on 4 vCPUs (AMD EPYC).", "r²SCAN relaxation of the glass in our DFT code, 6 runs (116 atoms): 297 to 916 s each on 16 vCPUs (AMD EPYC, Intel Xeon).", "levels of the glass in our DFT code, once with HSE06 and twice with dielectric-dependent PBE0, 6 runs (116 atoms): 390 to 702 s each on 16 vCPUs (AMD EPYC, Intel Xeon).", "melt and quench of the insulator on the channel with PET-MAD, 10 runs (299 atoms): 744 to 16,511 s each on 16 vCPUs (AMD EPYC, Intel Xeon).", "r²SCAN relaxation of the stack in our DFT code, 10 runs (389 atoms): 490 to 1,019 s each on 16 vCPUs (AMD EPYC, Intel Xeon)."]}